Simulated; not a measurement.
{"material": "amorphous La₂O₃", "defect": "interstitial Cl", "method": "These results are calculated by density functional theory, in the hybrid HSE06 unless a key names another functional. The film is modelled by 6 periodic cells, with no surface, which were chosen from 9 for a low energy and a wide gap. First the learned potential PET-MAD-S 1.6 quenched them from the melt at about 400 K/ps, with springs to keep hot anions from pairing. r²SCAN then aged each by keeping whichever of over 100 local disturbances lowered it, and r²SCAN+rVV10 relaxed it to zero stress. Plain r²SCAN then relaxed its atoms once more. Each site is a random hollow of a cell. The film only relaxes about the defect, and isn't melted or annealed with it, so an impurity that was there during growth may be bonded otherwise. The search can move the defect by a bond or more, and to another place at each charge. Our plane-wave PAW DFT code relaxed each charge at fixed volume and spin, first in r²SCAN (500 eV) from distorted starts and from the neighbouring charges' structures, and then in HSE06 (450 eV) from the best of those, and at some sites also from the bond that two holes make in the cell with nothing added, at Γ. Spin–orbit coupling and zero-point motion are left out. Charged cells have Kumagai and Oba's correction, and vertical levels that of Gake et al., both in our own code, with the film's dielectric constants from perturbation theory in r²SCAN, at Γ in one to three of its cells. A carrier that is trapped away from the defect gets a point charge of its own, even in a neutral cell. Where such a neutral has one pair and no spin, the defect's point charge is shifted by the dipole of the ions' moves. With a distant carrier the correction is rough, and can be off by more than the error stated below.", "known_error": "In our tests, mostly on vacancies, H and main-group guests in oxides and nitrides, a site's thermodynamic level in HSE06 moved by 0.05 eV in VASP at the same structures (root mean square), by 0.2 in a cell four times as large, and by 0.2 with 60% more starts, which moved a mean of six sites by 0.1. Most hardly moved, and a few by 1 eV or more. Those starts moved HSE06's vertical levels by 0.4 eV, and formation energies in both HSE06 and r²SCAN by 0.2, apart from two sites in Si₃N₄. Where we compared them, HSE06's gaps of such cells lay from about 1.5 eV under measured ones (SiO₂ and AlN) to about 1 over (Nb₂O₅), so whether a level near an edge is in a real film's gap isn't settled.", "check_against_measurements": "In HSE06, eleven vertical levels in amorphous oxides were 0.9 eV from measured absorption, photoemission and detrapping energies (root mean square), which misses our bar of 0.6, though an absorption also has the attraction that these leave out. The error in a change was 1.2 eV, against 2.1 for predicting none. HSE06's thermodynamic levels in two silicate glasses failed against redox potentials in melts: under 80% of pairs were in order, and changes were worse than predicting none. A melt compensates each charge and these cells don't, and the errors follow the defect's charge, by about 1 eV for each unit.", "definitions": "A level is the Fermi level at which two relaxed charges are equal in energy, whatever barrier lies between them. A vertical level keeps the atoms of its first charge, and has no attraction between electron and hole. Each method's edges are its own highest filled and lowest empty levels of the same cell with nothing added. They can be tail states, and they and the film's own traps can lie on the miscoordinated atoms that a fast quench leaves. U is the level at which a charge gains an electron less that at which it loses one. It is given only at sites where every carrier is on or beside the defect, so its mean needn't be the difference of the mean levels. A carrier counts as spread if under about half of it lies in a sphere of 15 atoms' volume. So small a cell can't hold a shallow, hydrogen-like state. A state with no unpaired electron is spin-restricted. Each method has its own state of each charge, which is the lowest that it found before any correction, except that one with a spread carrier has to be 0.7 eV lower to count, and one with a carrier trapped elsewhere 0.5 eV. Charges that weren't tried can be lower, as the film itself can trap further carriers. A bond is any contact within 0.45 Å of the covalent radii's sum that no third atom bridges at over 80°. But two cations, or two anions, that have two N or O neighbours in common count as bonded only if they share a filled orbital near the gap. Formation energies have the Fermi level at the method's own valence edge, and exchange atoms with Cl₂ molecules. They leave out what the glass itself gained, where undoing the defect shows a gain.", "charges_tried": ["+1", "0", "−1"], "sites": 5, "further_sites_left_out_as_their_cells_began_to_crystallise_in_the_search": ["site 3 of 6"], "levels": [{"charges": "+1/0", "above_valence_edge_in_hse06_ev": null, "below_conduction_edge_in_hse06_ev": null, "above_valence_edge_by_site_in_hse06_ev": [2.06, 2.47, null, null, 1.79], "above_valence_edge_where_all_carriers_are_on_or_beside_the_defect_in_hse06_ev": {"mean": 2.47, "sites": 1}, "above_valence_edge_in_r2scan_ev": null, "notes_on_hse06": ["At 2 of the 5 sites there is no value, as at charge +1 two holes may do better in the bond that they make in the cell with nothing added, which the search didn't settle.", "At 1 of the 5 sites a carrier lies mainly on the film's atoms beyond the defect's first neighbours at charge 0, in a trap that the film has anyway or that the defect made.", "At 1 of the 5 sites the spin changes on the atoms beside the Cl, and hardly on the Cl itself.", "At 1 of the 5 sites a carrier lies mainly on the film's atoms beyond the defect's first neighbours at charge +1, in a trap that the film has anyway or that the defect made."]}, {"charges": "0/−1", "above_valence_edge_in_hse06_ev": {"mean": 0.91, "standard_deviation": 0.13, "sites": 5}, "below_conduction_edge_in_hse06_ev": {"mean": 3.86, "standard_deviation": 0.13, "sites": 5}, "above_valence_edge_by_site_in_hse06_ev": [1.06, 0.74, 1.0, 0.93, 0.84], "above_valence_edge_where_all_carriers_are_on_or_beside_the_defect_in_hse06_ev": {"mean": 0.86, "standard_deviation": 0.13, "sites": 3}, "above_valence_edge_in_r2scan_ev": {"mean": 0.27, "standard_deviation": 0.09, "sites": 5}, "notes_on_hse06": ["At 3 of the 5 sites the spin changes on the atoms beside the Cl, and hardly on the Cl itself.", "At 2 of the 5 sites a carrier lies mainly on the film's atoms beyond the defect's first neighbours at charge 0, in a trap that the film has anyway or that the defect made."]}, {"charges": "+1/−1", "above_valence_edge_in_hse06_ev": null, "below_conduction_edge_in_hse06_ev": null, "above_valence_edge_by_site_in_hse06_ev": [1.56, 1.61, null, null, 1.31], "above_valence_edge_where_all_carriers_are_on_or_beside_the_defect_in_hse06_ev": null, "above_valence_edge_in_r2scan_ev": null, "notes_on_hse06": ["At 2 of the 5 sites there is no value, as at charge +1 two holes may do better in the bond that they make in the cell with nothing added, which the search didn't settle.", "At 1 of the 5 sites a carrier lies mainly on the film's atoms beyond the defect's first neighbours at charge +1, in a trap that the film has anyway or that the defect made."]}], "vertical_levels": [{"from_charge": "0", "to_charge": "−1", "above_valence_edge_in_hse06_ev": {"mean": 2.65, "standard_deviation": 0.29, "sites": 3}, "below_conduction_edge_in_hse06_ev": {"mean": 2.1, "standard_deviation": 0.18, "sites": 3}, "above_valence_edge_by_site_in_hse06_ev": [null, 2.86, 2.78, null, 2.32], "notes_on_hse06": ["At 2 of the 5 sites there is no value, as a carrier lay away from the defect, the orbital nearest the gap wasn't the defect's, the changed state wasn't found on it, or a calculation failed. Any mean leaves such sites out."]}], "u_by_charge_in_hse06_ev": {"0": {"mean": -1.74, "sites": 1}}, "states_in_hse06": [{"charge": "+1", "sites_by_where_its_carriers_lie": null, "sites_where_it_is_the_lowest_of_the_charges_tried_somewhere_in_the_gap": 3, "sites_where_the_lowest_charge_is_unknown_as_one_has_no_energy": 2, "sites_by_unpaired_electrons": null, "sites_with_a_new_bond_between_anions": null, "bonds_of_the_added_Cl": null, "formation_energy_in_hse06_ev": null, "formation_energy_in_r2scan_ev": null}, {"charge": "0", "sites_by_where_its_carriers_lie": {"on or beside the defect": 3, "some trapped elsewhere in the film": 2}, "sites_where_it_is_the_lowest_of_the_charges_tried_somewhere_in_the_gap": 0, "sites_where_the_lowest_charge_is_unknown_as_one_has_no_energy": 2, "sites_by_unpaired_electrons": {"1": 5}, "sites_by_element_with_most_spin": {"O": 5}, "the_guests_spin_and_bonds_are_of": "the 3 of these sites with no carrier elsewhere", "spin_on_the_added_Cl_where_the_state_has_unpaired_electrons": {"mean": 0.04, "standard_deviation": 0.01, "sites": 3}, "bonds_of_the_added_Cl": {"La": {"mean_number": 5.7, "mean_length_angstrom": 3.14}}, "formation_energy_in_hse06_ev": {"mean": -0.32, "standard_deviation": 0.49, "sites": 5}, "formation_energy_in_r2scan_ev": {"mean": -0.71, "standard_deviation": 0.46, "sites": 5}}, {"charge": "−1", "sites_where_it_is_the_lowest_of_the_charges_tried_somewhere_in_the_gap": 3, "sites_where_the_lowest_charge_is_unknown_as_one_has_no_energy": 2, "sites_by_unpaired_electrons": {"0": 5}, "bonds_of_the_added_Cl": {"La": {"mean_number": 5.4, "mean_length_angstrom": 3.1}}, "formation_energy_in_hse06_ev": {"mean": 0.59, "standard_deviation": 0.48, "sites": 5}, "formation_energy_in_r2scan_ev": {"mean": -0.44, "standard_deviation": 0.47, "sites": 5}}], "film": {"cells": 6, "atoms_in_a_cell": {"La": 42, "O": 63}, "atoms_of_all_its_cells_by_number_of_bonds_in_r2scan": {"La": {"5": 21, "6": 139, "7": 86, "8": 6}, "O": {"3": 15, "4": 277, "5": 82, "6": 4}}, "density_in_r2scan_rvv10_g_per_cm3": 6.2, "static_dielectric_constant_in_r2scan": 27.33, "electronic_dielectric_constant_in_r2scan": 4.31, "gap_in_hse06_ev": 4.76, "gap_in_r2scan_ev": 3.74, "cells_found_to_trap_one_hole_stably_with_nothing_added_in_hse06": "6 of 6", "level_of_that_hole_above_valence_edge_in_hse06_ev": {"mean": 0.87, "standard_deviation": 0.08, "sites": 6}, "cells_found_to_trap_one_electron_stably_with_nothing_added_in_hse06": "6 of 6", "level_of_that_electron_above_valence_edge_in_hse06_ev": {"mean": 4.09, "standard_deviation": 0.18, "sites": 6}}, "run_times": ["a batch of r²SCAN relaxations in our DFT code, 112 runs (105 to 106 atoms): 15 to 1,287 s each on 16 vCPUs (AMD EPYC).", "a batch of HSE06 relaxations in our DFT code, 38 runs (2 to 106 atoms): 10 to 785 s each on 16 vCPUs (AMD EPYC, Intel Xeon).", "a batch of HSE06 single points in our DFT code, 4 runs (106 atoms): 50 to 216 s each on 16 vCPUs (AMD EPYC).", "a further HSE06 relaxation in our DFT code, 2 runs (106 atoms): 62 to 179 s each on 16 vCPUs (Intel Xeon).", "a further r²SCAN relaxation in our DFT code, 2 runs (106 atoms): 70 to 147 s each on 16 vCPUs (Intel Xeon)."]}